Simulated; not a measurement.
{"formula": "Rb2SnTe5", "space_group": "I4/mcm", "property": "surface energy and band edges", "of": {"face": "(1 1 0)", "termination": "half a plane of Rb, with Te at 0.90 Å beneath it as cut"}, "method": {"name": "r²SCAN+rVV10 on a slab, with HSE06 for the band edges that are marked so", "program": "dft", "known_error": "In our tests on ten faces, ionisation energies were on average 0.4 eV off in HSE06 and 0.8 in r²SCAN, and up to 1.1 and 1.7 too low (MgO), and seven faces' affinities 0.3 and 0.4 eV off on average, and up to 0.9 and 1.2; the surface energy is untested."}, "notes": ["The band edges are the crystal's own, and leave out the face's states in the gap.", "The cut leaves half of one plane on each side, and a face that ends in a whole plane can have very different values.", "The cut breaks 21.0 Rb–Te (3.65 to 4.34 Å) bonds per nm², for the two new faces together.", "The slab is bare and stoichiometric. A learned potential (PET-OMat) chose its cut and starting positions, from which r²SCAN+rVV10 relaxed it, with its middle held. A reconstruction may have been missed.", "The values leave out spin–orbit coupling.", "The remaining notes are on the crystal's structure and ground state.", "Without spin–orbit coupling, a narrow gap in r²SCAN+rVV10 of a compound of Sb, Te, Hg or Tl can be too wide as well as too narrow."], "values": {"surface_energy_J_per_m2": 0.33, "ionisation_energy_eV": 3.28, "electron_affinity_eV": 2.48, "ionisation_energy_hse06_eV": 3.41, "electron_affinity_hse06_eV": 2.32, "gap_at_face_eV": 0.71, "filled_surface_states_above_valence_top_eV": 0.1, "tensile_surface_stress_averaged_over_directions_N_per_m": 0.0, "outer_atoms_move_out_from_slab_middle_A": {"Rb": {"least": -0.64, "greatest": -0.07}}}, "structure": {"cell": {"a": 8.676, "c": 15.517}, "sites": [["Rb", "4a", 0, 0, 0.25], ["Rb", "4c", 0, 0, 0], ["Sn", "4b", 0, 0.5, 0.25], ["Te", "4d", 0, 0.5, 0], ["Te", "16l", 0.1769, 0.6769, 0.1369]], "relaxed_in": "r²SCAN+rVV10", "starting_structure": "a calculated one from the Materials Project", "slab": {"atoms": 48, "thickness_A": 18.4, "surface_cell": {"a": 9.89, "b": 9.89, "gamma": 103.3}}}, "ground_state": {"method": "r²SCAN+rVV10", "program": "dft", "energy_above_hull_meV_per_atom": 0, "magnetic_order": "none"}, "notes_on_the_results": {"notes": ["Another cut of this face gives 0.3 J/m², as the mean of its two sides.", "The remaining notes are on the crystal's structure and ground state.", "The crystal's relaxation began in space group I4cm with 16 atoms in the primitive cell, and ended within 0.03 Å of the higher symmetry of space group I4/mcm."]}, "run_times": {"this_property": ["The learned potential PET-OMat, first guess at the structure, which DFT may not use (16 atoms): 11 s on 4 vCPUs (Intel Xeon).", "The learned potential PET-OMat, screening and relaxations of candidate slabs, 3 runs (at most 128 atoms): from 51 s (1 face) to 9.7 min (12 faces) on 16 vCPUs, summing to 12 min.", "r²SCAN+rVV10 relaxation in a fixed cell, 11 runs (cell with vacuum): from 51 s (32 atoms, 9 k-points, 6 steps) to 6.4 min (64 atoms, 6 k-points, 17 steps) on 16 vCPUs (AMD EPYC), summing to 28 min.", "r²SCAN+rVV10 single point, 22 runs: from 15 s (32 atoms, 4 k-points, cell with vacuum) to 5.6 min (48 atoms, 42 k-points, cell with vacuum) on 16 vCPUs, summing to 30 min.", "r²SCAN+rVV10 single point, 3 runs (16 atoms): from 28 s (64 k-points) to 52 s (60 k-points) on 4 vCPUs, summing to 1.9 min.", "r²SCAN+rVV10 single point with band energies, 5 runs (cell with vacuum): from 1.9 min (48 atoms, 9 k-points, bands at 14 k-points) to 8.9 min (96 atoms, 8 k-points, bands at 17 k-points) on 16 vCPUs, summing to 22 min.", "r²SCAN+rVV10 single point with band energies, 2 runs (16 atoms, bands at 1 k-point): 17 s (3×3×3 k-mesh) and 18 s (32 k-points) on 4 vCPUs (AMD EPYC).", "HSE06 single point with band energies (16 atoms, 3×3×3 k-mesh, bands at 5 k-points): 49 s on 16 vCPUs (AMD EPYC).", "HSE06 single point, 5 runs (cell with vacuum): from 94 s (32 atoms, 4 k-points) to 4.4 min (48 atoms, 4 k-points) on 16 vCPUs (AMD EPYC), summing to 14 min.", "Together these used 29 vCPU-hours.", "These runs were for 6 cuts of its faces together."]}}